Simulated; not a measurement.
{"formula": "Cs2TeBr2F4", "space_group": "I4/mmm", "property": "relaxed structure and formation energy", "method": {"name": "r²SCAN+rVV10", "program": "dft"}, "notes": ["A learned potential took the relaxation's first steps, and DFT finished it. No distortion of lower symmetry was looked for, except any that an order of spins or orbitals brings, so the crystal may be unstable against one.", "The values with spin–orbit coupling rest on a further run, with no atom moved. All the others leave it out.", "The hull is built from a list of measured and predicted phases of these elements, in the same method. Most of those were relaxed by a learned potential and then loosely by DFT, which in a few left the potential's cell as it was.", "The formation energy is relative to bcc Cs, trigonal Te, solid Br₂ and F₂ molecules.", "Our list of phases has no other structure of this formula, so none was compared.", "The gap of a halide in r²SCAN+rVV10 is typically 25 to 35% too narrow, by our tests."], "values": {"formation_energy_eV_per_atom": -2.16, "energy_above_hull_meV_per_atom": 91, "cohesive_energy_eV_per_atom": 3.33, "band_gap_eV": 2.67, "gap_is_direct": true, "least_direct_gap_eV": 2.67, "density_g_per_cm3": 3.81, "volume_Å3_per_atom": 30.44, "magnetic_order": "none", "formation_energy_with_spin_orbit_eV_per_atom": -2.151, "band_gap_with_spin_orbit_eV": 2.59, "least_direct_gap_with_spin_orbit_eV": 2.59, "dimensions_of_bonding": 3, "is_polar": false, "nearest_neighbours_Å": {"Te–F": 2.06, "Te–Br": 2.78, "Cs–F": 2.95}, "neighbours": {"Cs": "4 F at 2.95 Å and 4 Br at 3.80 Å", "Te": "4 F at 2.06 Å and 2 Br at 2.78 Å [TeF₄Br₂ octahedron]", "Br": "1 Te at 2.78 Å and 4 Cs at 3.80 Å", "F": "1 Te at 2.06 Å and 2 Cs at 2.95 Å"}, "lowest_mixture_of_other_formulas": [{"formula": "CsTeF5", "space_group": "Pnma", "share_of_atoms": 0.622, "formation_energy_eV_per_atom": -2.627, "structure_is_from": "the Materials Project"}, {"formula": "Cs2TeBr6", "space_group": "Fm-3m", "share_of_atoms": 0.2, "formation_energy_eV_per_atom": -1.253, "structure_is_from": "the Materials Project"}, {"formula": "CsBr", "space_group": "Pm-3m", "share_of_atoms": 0.178, "formation_energy_eV_per_atom": -2.06, "structure_is_from": "the Materials Project"}], "energy_above_that_mixture_meV_per_atom": 91}, "structure": {"cell": {"a": 7.559, "c": 9.588}, "sites": [["Cs", "4d", 0, 0.5, 0.25], ["Te", "2a", 0, 0, 0], ["Br", "4e", 0, 0, 0.2897], ["F", "8i", 0.2721, 0, 0]], "relaxed_in": "r²SCAN+rVV10", "before_relaxation": {"source": "a calculated one, made by putting other elements into a structure from the Materials Project or the Crystallography Open Database and relaxing it with the learned potential PET-OMat", "space_group": "I4/mmm", "cell": {"a": 7.748, "c": 9.969}, "sites": [["Cs", "4d", 0, 0.5, 0.25], ["Te", "2a", 0, 0, 0], ["Br", "4e", 0, 0, 0.279], ["F", "8i", 0.2691, 0, 0]]}}, "notes_on_the_results": {"notes": ["No moments survive from a start with parallel spins.", "The band gap is direct, at the zone-boundary point k = (0.5, 0.5, 0.5). Here k is in the reciprocal axes of the conventional cell."], "on_the_method": {"known_error": "On compounds with a large volume per atom in our tests, it missed measured formation enthalpies by 0.06 eV per atom and volumes by 1.7% on average. Its competing phases and elements may have used any of our builds. Put on one zero, their energies agreed within 0.13 meV per atom in nine of ten, but about one magnetic run in fifty ended in another state."}}, "run_times": {"relaxation_and_ground_state": ["r²SCAN+rVV10 single point, 3 runs (9 atoms): from 6 s (3×3×3 k-mesh) to 10 s (144 k-points) on 4 vCPUs (Intel Xeon), summing to 26 s.", "r²SCAN+rVV10 relaxation (9 atoms, 45 k-points, 6 steps): 12 s on 4 vCPUs (Intel Xeon).", "r²SCAN+rVV10 single point with band energies, 2 runs (9 atoms, 45 k-points): 8 s (bands at 17 k-points) and 14 s (bands at 37 k-points) on 4 vCPUs (Intel Xeon).", "r²SCAN+rVV10+SOC single point with band energies (9 atoms, 3×3×3 k-mesh, bands at 7 k-points): 7 s on 16 vCPUs (Intel Xeon).", "Together these used 5.9 vCPU-minutes."]}}